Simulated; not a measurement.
{"formula": "LaScRhSi2", "space_group": "I-4m2", "property": "Bader charges", "method": {"name": "r²SCAN, with Bader's analysis of the density", "program": "our DFT code", "known_error": "In our tests on over 100 crystals, our DFT code's and VASP's mean charges of an element differed by 0.01 e in the median, and by about 0.3 e at most, in perchlorates, where our DFT code's match a calculation with all the electrons."}, "notes": ["A Bader charge is not an oxidation state: in a salt it's usually smaller, and in an alloy it also counts how the atoms share the space.", "Our own script averages the atoms' charges, and gives any maximum of the density on a bond between two like atoms of a non-metal or metalloid to those atoms.", "Electrons between the atoms, as in an electride, count as an atom's unless the density has a maximum there."], "structure": {"cell": {"a": 4.199, "c": 11.108}, "sites": [["La", "2a", 0, 0, 0], ["Sc", "2c", 0, 0.5, 0.25], ["Rh", "2d", 0, 0.5, 0.75], ["Si", "4e", 0, 0, 0.3904]], "relaxed_in": "r²SCAN", "starting_structure": "a calculated one from the Alexandria database"}, "values": {"mean_charges_e": {"La": 1.46, "Sc": 1.51, "Rh": -1.1, "Si": -0.94}, "mean_basin_volumes_Å3": {"La": 21.7, "Sc": 10.9, "Rh": 23.1, "Si": 21.1}}, "ground_state": {"method": "r²SCAN", "program": "our DFT code", "energy_above_hull_meV_per_atom": 72, "magnetic_order": "none"}, "run_times": {"this_property": ["Our DFT code, r²SCAN single point with Bader charges (5 atoms, 864 k-points): 13 s on 4 vCPUs (AMD EPYC)."]}}